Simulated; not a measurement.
{"formula": "Na2Mo2O5(SeO3)2", "space_group": "C2/c", "property": "infrared spectrum", "method": {"name": "r²SCAN, from the harmonic vibrations at Γ and the Born charges", "program": "dft", "known_error": "In our tests of r²SCAN on 200 measured infrared and Raman lines of 41 crystals, half of the frequencies were within 1.6% and nine in ten within 7%, soft ones worst, but no intensity was compared with a measurement."}, "notes": ["By symmetry, the optical modes are 23Ag + 25Bg, seen in Raman spectra alone; and 25Au + 26Bu, seen in infrared spectra alone.", "Only a few kinds of bond are examined in naming a mode's motion, so it may also stretch others.", "The lines are at their harmonic, transverse frequencies. Stability away from Γ wasn't calculated. Intensities are areas, averaged over directions and for a mole of the formula as it's written. A relative one has the largest as 100, and is null where symmetry forbids the line. Brackets give the direction of the field that is absorbed. Only the main shares of the kinetic energy are given.", "The remaining notes are on the crystal's structure and ground state.", "The gap in r²SCAN is typically 20 to 30% too narrow, by our tests."], "caution": "Some of these results are doubtful; see the notes after them.", "values": {"infrared_active_lines": 51, "strongest_line_cm-1": 581, "its_intensity_km_per_mol": 4240, "total_intensity_km_per_mol": 14437, "highest_polar_longitudinal_frequency_cm-1": 991, "lines": [{"frequency_cm-1": 24, "symmetry": "Au (∥ b)", "relative_intensity": 0, "raman_active": false, "kinetic_energy": "Na 86%"}, {"frequency_cm-1": 30, "symmetry": "Bu (⊥ b)", "relative_intensity": 3, "raman_active": false, "kinetic_energy": "Na 91%"}, {"frequency_cm-1": 49, "symmetry": "Bg", "relative_intensity": null, "raman_active": true, "kinetic_energy": "Mo 37%, Se 32%, O 29%"}, {"frequency_cm-1": 52, "symmetry": "Ag", "relative_intensity": null, "raman_active": true, "kinetic_energy": "Mo 43%, O 42%"}, {"frequency_cm-1": 75, "symmetry": "Bu (⊥ b)", "relative_intensity": 0, "raman_active": false, "kinetic_energy": "O 48%, Na 22%, Se 22%"}, {"frequency_cm-1": 78, "symmetry": "Au (∥ b)", "relative_intensity": 0, "raman_active": false, "kinetic_energy": "O 34%, Se 26%, Na 21%"}, {"frequency_cm-1": 80, "symmetry": "Ag", "relative_intensity": null, "raman_active": true, "kinetic_energy": "O 44%, Se 40%, Mo 16%"}, {"frequency_cm-1": 90, "symmetry": "Bg", "relative_intensity": null, "raman_active": true, "kinetic_energy": "Mo 48%, O 44%"}, {"frequency_cm-1": 98, "symmetry": "Bg", "relative_intensity": null, "raman_active": true, "kinetic_energy": "O 41%, Mo 37%, Se 16%"}, {"frequency_cm-1": 99, "symmetry": "Bu (⊥ b)", "relative_intensity": 0, "raman_active": false, "kinetic_energy": "O 49%, Mo 32%"}, {"frequency_cm-1": 100, "symmetry": "Ag", "relative_intensity": null, "raman_active": true, "kinetic_energy": "O 43%, Se 33%, Mo 24%"}, {"frequency_cm-1": 104, "symmetry": "Au (∥ b)", "relative_intensity": 1, "raman_active": false, "kinetic_energy": "Na 39%, O 26%, Se 18%"}, {"frequency_cm-1": 121, "symmetry": "Bg", "relative_intensity": null, "raman_active": true, "kinetic_energy": "O 81%"}, {"frequency_cm-1": 123, "symmetry": "Au (∥ b)", "relative_intensity": 0, "raman_active": false, "kinetic_energy": "O 40%, Na 25%, Mo 21%"}, {"frequency_cm-1": 123, "symmetry": "Bg", "relative_intensity": null, "raman_active": true, "kinetic_energy": "O 57%, Mo 24%"}, {"frequency_cm-1": 124, "symmetry": "Bu (⊥ b)", "relative_intensity": 1, "raman_active": false, "kinetic_energy": "Na 52%, O 37%"}, {"frequency_cm-1": 131, "symmetry": "Bu (⊥ b)", "relative_intensity": 0, "raman_active": false, "kinetic_energy": "O 53%, Se 20%, Mo 16%"}, {"frequency_cm-1": 137, "symmetry": "Ag", "relative_intensity": null, "raman_active": true, "kinetic_energy": "O 48%, Mo 22%, Se 18%"}, {"frequency_cm-1": 140, "symmetry": "Au (∥ b)", "relative_intensity": 1, "raman_active": false, "kinetic_energy": "O 49%, Na 35%"}, {"frequency_cm-1": 151, "symmetry": "Au (∥ b)", "relative_intensity": 1, "raman_active": false, "kinetic_energy": "O 43%, Se 32%, Na 16%"}, {"frequency_cm-1": 152, "symmetry": "Bg", "relative_intensity": null, "raman_active": true, "kinetic_energy": "O 40%, Se 36%, Na 23%"}, {"frequency_cm-1": 155, "symmetry": "Ag", "relative_intensity": null, "raman_active": true, "kinetic_energy": "O 45%, Mo 23%, Se 16%"}, {"frequency_cm-1": 159, "symmetry": "Bg", "relative_intensity": null, "raman_active": true, "kinetic_energy": "O 48%, Se 33%, Mo 16%"}, {"frequency_cm-1": 163, "symmetry": "Bu (⊥ b)", "relative_intensity": 0, "raman_active": false, "kinetic_energy": "Na 51%, O 36%"}, {"frequency_cm-1": 173, "symmetry": "Bu (⊥ b)", "relative_intensity": 10, "raman_active": false, "kinetic_energy": "Na 49%, Mo 23%, O 16%"}, {"frequency_cm-1": 173, "symmetry": "Ag", "relative_intensity": null, "raman_active": true, "kinetic_energy": "Se 51%, O 45%"}, {"frequency_cm-1": 174, "symmetry": "Au (∥ b)", "relative_intensity": 3, "raman_active": false, "kinetic_energy": "Na 63%, O 22%"}, {"frequency_cm-1": 178, "symmetry": "Bu (⊥ b)", "relative_intensity": 8, "raman_active": false, "kinetic_energy": "O 53%, Se 28%"}, {"frequency_cm-1": 186, "symmetry": "Bg", "relative_intensity": null, "raman_active": true, "kinetic_energy": "Na 59%, Se 17%"}, {"frequency_cm-1": 189, "symmetry": "Ag", "relative_intensity": null, "raman_active": true, "kinetic_energy": "Na 45%, O 30%, Se 15%"}, {"frequency_cm-1": 191, "symmetry": "Bu (⊥ b)", "relative_intensity": 0, "raman_active": false, "kinetic_energy": "O 50%, Na 37%"}, {"frequency_cm-1": 195, "symmetry": "Au (∥ b)", "relative_intensity": 0, "raman_active": false, "kinetic_energy": "Na 40%, O 27%, Mo 19%"}, {"frequency_cm-1": 196, "symmetry": "Ag", "relative_intensity": null, "raman_active": true, "kinetic_energy": "O 60%, Se 16%"}, {"frequency_cm-1": 198, "symmetry": "Bg", "relative_intensity": null, "raman_active": true, "kinetic_energy": "O 39%, Se 28%, Na 25%"}, {"frequency_cm-1": 200, "symmetry": "Au (∥ b)", "relative_intensity": 0, "raman_active": false, "kinetic_energy": "Na 40%, O 35%, Se 20%"}, {"frequency_cm-1": 201, "symmetry": "Bu (⊥ b)", "relative_intensity": 5, "raman_active": false, "kinetic_energy": "Na 58%, O 30%"}, {"frequency_cm-1": 207, "symmetry": "Bu (⊥ b)", "relative_intensity": 6, "raman_active": false, "kinetic_energy": "O 44%, Mo 29%, Na 22%"}, {"frequency_cm-1": 209, "symmetry": "Bg", "relative_intensity": null, "raman_active": true, "kinetic_energy": "Na 52%, O 34%"}, {"frequency_cm-1": 217, "symmetry": "Bu (⊥ b)", "relative_intensity": 34, "raman_active": false, "kinetic_energy": "O 64%, Na 23%"}, {"frequency_cm-1": 219, "symmetry": "Bg", "relative_intensity": null, "raman_active": true, "kinetic_energy": "O 66%, Mo 17%"}, {"frequency_cm-1": 219, "symmetry": "Bu (⊥ b)", "relative_intensity": 7, "raman_active": false, "kinetic_energy": "Na 37%, O 23%, Mo 23%"}, {"frequency_cm-1": 229, "symmetry": "Au (∥ b)", "relative_intensity": 2, "raman_active": false, "kinetic_energy": "O 82%"}, {"frequency_cm-1": 233, "symmetry": "Au (∥ b)", "relative_intensity": 2, "raman_active": false, "kinetic_energy": "O 48%, Mo 31%"}, {"frequency_cm-1": 234, "symmetry": "Bg", "relative_intensity": null, "raman_active": true, "kinetic_energy": "O 72%"}, {"frequency_cm-1": 235, "symmetry": "Ag", "relative_intensity": null, "raman_active": true, "kinetic_energy": "O 77%"}, {"frequency_cm-1": 251, "symmetry": "Au (∥ b)", "relative_intensity": 0, "raman_active": false, "kinetic_energy": "O 84%"}, {"frequency_cm-1": 261, "symmetry": "Au (∥ b)", "relative_intensity": 0, "raman_active": false, "kinetic_energy": "O 65%, Se 23%"}, {"frequency_cm-1": 263, "symmetry": "Ag", "relative_intensity": null, "raman_active": true, "kinetic_energy": "O 87%"}, {"frequency_cm-1": 265, "symmetry": "Bu (⊥ b)", "relative_intensity": 1, "raman_active": false, "kinetic_energy": "O 69%, Se 20%"}, {"frequency_cm-1": 284, "symmetry": "Ag", "relative_intensity": null, "raman_active": true, "kinetic_energy": "O 86%"}, {"frequency_cm-1": 284, "symmetry": "Bg", "relative_intensity": null, "raman_active": true, "kinetic_energy": "O 71%, Se 15%"}, {"frequency_cm-1": 291, "symmetry": "Au (∥ b)", "relative_intensity": 2, "raman_active": false, "kinetic_energy": "O 93%"}, {"frequency_cm-1": 307, "symmetry": "Ag", "relative_intensity": null, "raman_active": true, "kinetic_energy": "O 49%, Mo 46%"}, {"frequency_cm-1": 316, "symmetry": "Ag", "relative_intensity": null, "raman_active": true, "kinetic_energy": "O 92%"}, {"frequency_cm-1": 321, "symmetry": "Bu (⊥ b)", "relative_intensity": 2, "raman_active": false, "kinetic_energy": "O 93%"}, {"frequency_cm-1": 329, "symmetry": "Bg", "relative_intensity": null, "raman_active": true, "kinetic_energy": "O 93%"}, {"frequency_cm-1": 343, "symmetry": "Bu (⊥ b)", "relative_intensity": 2, "raman_active": false, "kinetic_energy": "O 98%"}, {"frequency_cm-1": 343, "symmetry": "Au (∥ b)", "relative_intensity": 0, "raman_active": false, "kinetic_energy": "O 56%, Mo 41%"}, {"frequency_cm-1": 348, "symmetry": "Bg", "relative_intensity": null, "raman_active": true, "kinetic_energy": "O 87%"}, {"frequency_cm-1": 367, "symmetry": "Bu (⊥ b)", "relative_intensity": 4, "raman_active": false, "kinetic_energy": "O 82%"}, {"frequency_cm-1": 371, "symmetry": "Au (∥ b)", "relative_intensity": 4, "raman_active": false, "kinetic_energy": "O 84%"}, {"frequency_cm-1": 372, "symmetry": "Ag", "relative_intensity": null, "raman_active": true, "kinetic_energy": "O 88%"}, {"frequency_cm-1": 377, "symmetry": "Bg", "relative_intensity": null, "raman_active": true, "kinetic_energy": "O 82%, Mo 16%"}, {"frequency_cm-1": 386, "symmetry": "Bu (⊥ b)", "relative_intensity": 1, "raman_active": false, "kinetic_energy": "O 88%"}, {"frequency_cm-1": 387, "symmetry": "Au (∥ b)", "relative_intensity": 0, "raman_active": false, "kinetic_energy": "O 93%"}, {"frequency_cm-1": 392, "symmetry": "Bg", "relative_intensity": null, "raman_active": true, "kinetic_energy": "O 96%"}, {"frequency_cm-1": 399, "symmetry": "Ag", "relative_intensity": null, "raman_active": true, "kinetic_energy": "O 89%"}, {"frequency_cm-1": 435, "symmetry": "Ag", "relative_intensity": null, "raman_active": true, "kinetic_energy": "O 91%"}, {"frequency_cm-1": 438, "symmetry": "Au (∥ b)", "relative_intensity": 2, "raman_active": false, "kinetic_energy": "O 86%"}, {"frequency_cm-1": 447, "symmetry": "Ag", "relative_intensity": null, "raman_active": true, "kinetic_energy": "O 87%"}, {"frequency_cm-1": 461, "symmetry": "Bg", "relative_intensity": null, "raman_active": true, "kinetic_energy": "O 96%"}, {"frequency_cm-1": 462, "symmetry": "Bu (⊥ b)", "relative_intensity": 7, "raman_active": false, "kinetic_energy": "O 80%, Se 18%"}, {"frequency_cm-1": 464, "symmetry": "Au (∥ b)", "relative_intensity": 8, "raman_active": false, "kinetic_energy": "O 69%, Se 17%"}, {"frequency_cm-1": 469, "symmetry": "Au (∥ b)", "relative_intensity": 4, "raman_active": false, "kinetic_energy": "O 90%"}, {"frequency_cm-1": 475, "symmetry": "Bu (⊥ b)", "relative_intensity": 11, "raman_active": false, "kinetic_energy": "O 94%"}, {"frequency_cm-1": 479, "symmetry": "Bg", "relative_intensity": null, "raman_active": true, "kinetic_energy": "O 85%"}, {"frequency_cm-1": 483, "symmetry": "Ag", "relative_intensity": null, "raman_active": true, "kinetic_energy": "O 70%, Se 17%"}, {"frequency_cm-1": 576, "symmetry": "Bg", "relative_intensity": null, "raman_active": true, "kinetic_energy": "O 88%", "motion": "stretches Mo–O"}, {"frequency_cm-1": 581, "symmetry": "Bu (⊥ b)", "relative_intensity": 100, "raman_active": false, "kinetic_energy": "O 88%", "motion": "stretches Mo–O"}, {"frequency_cm-1": 659, "symmetry": "Ag", "relative_intensity": null, "raman_active": true, "kinetic_energy": "O 86%", "motion": "stretches Se–O"}, {"frequency_cm-1": 660, "symmetry": "Au (∥ b)", "relative_intensity": 7, "raman_active": false, "kinetic_energy": "O 85%", "motion": "stretches Se–O"}, {"frequency_cm-1": 707, "symmetry": "Bu (⊥ b)", "relative_intensity": 38, "raman_active": false, "kinetic_energy": "O 82%, Se 18%", "motion": "stretches Se–O"}, {"frequency_cm-1": 714, "symmetry": "Ag", "relative_intensity": null, "raman_active": true, "kinetic_energy": "O 80%, Se 19%", "motion": "stretches Se–O"}, {"frequency_cm-1": 722, "symmetry": "Bg", "relative_intensity": null, "raman_active": true, "kinetic_energy": "O 85%", "motion": "stretches Se–O and Mo–O"}, {"frequency_cm-1": 766, "symmetry": "Au (∥ b)", "relative_intensity": 4, "raman_active": false, "kinetic_energy": "O 83%, Se 15%", "motion": "stretches Se–O"}, {"frequency_cm-1": 787, "symmetry": "Bu (⊥ b)", "relative_intensity": 5, "raman_active": false, "kinetic_energy": "O 89%", "motion": "stretches Mo–O"}, {"frequency_cm-1": 796, "symmetry": "Bg", "relative_intensity": null, "raman_active": true, "kinetic_energy": "O 85%", "motion": "stretches Se–O and Mo–O"}, {"frequency_cm-1": 819, "symmetry": "Bg", "relative_intensity": null, "raman_active": true, "kinetic_energy": "O 91%", "motion": "stretches Se–O"}, {"frequency_cm-1": 820, "symmetry": "Ag", "relative_intensity": null, "raman_active": true, "kinetic_energy": "O 90%", "motion": "stretches Se–O"}, {"frequency_cm-1": 825, "symmetry": "Bu (⊥ b)", "relative_intensity": 3, "raman_active": false, "kinetic_energy": "O 91%", "motion": "stretches Se–O"}, {"frequency_cm-1": 826, "symmetry": "Au (∥ b)", "relative_intensity": 12, "raman_active": false, "kinetic_energy": "O 90%", "motion": "stretches Se–O"}, {"frequency_cm-1": 897, "symmetry": "Bu (⊥ b)", "relative_intensity": 17, "raman_active": false, "kinetic_energy": "O 84%", "motion": "stretches Mo–O"}, {"frequency_cm-1": 902, "symmetry": "Ag", "relative_intensity": null, "raman_active": true, "kinetic_energy": "O 84%", "motion": "stretches Mo–O"}, {"frequency_cm-1": 911, "symmetry": "Au (∥ b)", "relative_intensity": 11, "raman_active": false, "kinetic_energy": "O 85%", "motion": "stretches Mo–O"}, {"frequency_cm-1": 918, "symmetry": "Bg", "relative_intensity": null, "raman_active": true, "kinetic_energy": "O 86%", "motion": "stretches Mo–O"}, {"frequency_cm-1": 968, "symmetry": "Bu (⊥ b)", "relative_intensity": 8, "raman_active": false, "kinetic_energy": "O 91%", "motion": "stretches Mo–O"}, {"frequency_cm-1": 968, "symmetry": "Ag", "relative_intensity": null, "raman_active": true, "kinetic_energy": "O 90%", "motion": "stretches Mo–O"}, {"frequency_cm-1": 973, "symmetry": "Au (∥ b)", "relative_intensity": 1, "raman_active": false, "kinetic_energy": "O 88%", "motion": "stretches Mo–O"}, {"frequency_cm-1": 974, "symmetry": "Bg", "relative_intensity": null, "raman_active": true, "kinetic_energy": "O 89%", "motion": "stretches Mo–O"}]}, "structure": {"cell": {"a": 16.55, "b": 6.474, "c": 9.413, "beta": 114.66}, "sites": [["Na", "4c", 0.25, 0.25, 0], ["Na", "4e", 0, 0.7416, 0.25], ["Mo", "8f", 0.1019, 0.2189, 0.2245], ["Se", "8f", 0.1675, 0.2545, 0.6107], ["O", "4e", 0, 0.1202, 0.25], ["O", "8f", 0.0566, 0.2631, 0.0279], ["O", "8f", 0.1072, 0.4602, 0.306], ["O", "8f", 0.1222, 0.1062, 0.7077], ["O", "8f", 0.1776, 0.0969, 0.4763], ["O", "8f", 0.2263, 0.2403, 0.2363]], "relaxed_in": "r²SCAN", "starting_structure": "a calculated one from the Materials Project"}, "ground_state": {"method": "r²SCAN", "program": "dft", "energy_above_hull_meV_per_atom": 0, "magnetic_order": "none"}, "notes_on_the_results": {"notes": ["The Born charges, as means over directions and each element's atoms, are 1.31 for Na, 5.78 for Mo, 2.96 for Se and −1.83 for O. A line's dipole needn't follow from the mean Born charges, since their principal values run from 0.93 to 1.48 for Na, from 3.93 to 7.81 for Mo, from 1.62 to 3.78 for Se and from −6.62 to −0.60 for O.", "The polar mode at 30 cm⁻¹ is so soft that a small error in the forces would move it far.", "The lowest vibration at Γ, at 24 cm⁻¹, is too near zero to tell whether the crystal would distort."]}, "run_times": {"this_property": ["r²SCAN DFPT Γ-point phonons, permittivity and Born charges with their ground state (34 atoms, 36 k-points, further k-points of its own for the field's response): 83 s on 16 vCPUs (AMD EPYC)."]}}